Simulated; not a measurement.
{"formula": "TmN", "space_group": "Fm-3m", "property": "surface energy and band edges", "of": {"face": "(2 1 0)", "termination": "TmN, with TmN at 1.07 Å beneath it as cut"}, "method": {"name": "r²SCAN on a slab, with HSE06 for the band edges that are marked so", "program": "our DFT code", "known_error": "In our tests on ten faces, ionisation energies were on average 0.4 eV off in HSE06 and 0.8 in r²SCAN, and up to 1.1 and 1.7 too low (MgO), and seven faces' affinities 0.3 and 0.4 eV off on average, and up to 0.9 and 1.2; the surface energy is untested."}, "notes": ["The cut breaks 23.5 Tm–N (2.39 Å) bonds per nm², for the two new faces together.", "The band edges leave out the 4f levels of Tm, which may really lie in the gap and set the ionisation energy or the affinity.", "The slab is bare and stoichiometric. A learned potential (PET-OMat) chose its cut and starting positions, from which r²SCAN relaxed it, with its middle held. A reconstruction may have been missed.", "The remaining notes are on the crystal's structure and ground state.", "Tm is calculated as trivalent, with its 4f electrons held in the core, so their moment and levels are left out. Its PAW file is pslibrary's, regenerated with an added f projector that was set by agreement with VASP.", "Tm's empty 4f level may really lie below the conduction band, and narrow the gap."], "values": {"surface_energy_J_per_m2": 1.94, "ionisation_energy_eV": 3.5, "electron_affinity_eV": 2.99, "ionisation_energy_hse06_eV": 3.82, "electron_affinity_hse06_eV": 2.82, "gap_at_face_eV": 0.51, "tensile_surface_stress_averaged_over_directions_N_per_m": 0.7, "outer_atoms_move_out_from_slab_middle_A": {"Tm": -0.11, "N": -0.15}}, "structure": {"cell": {"a": 4.783}, "sites": [["Tm", "4a", 0, 0, 0], ["N", "4b", 0.5, 0.5, 0.5]], "relaxed_in": "r²SCAN", "starting_structure": "a measured one from the Crystallography Open Database", "slab": {"atoms": 40, "thickness_A": 21.4, "surface_cell": {"a": 4.78, "b": 5.86, "gamma": 114.1}}}, "ground_state": {"method": "r²SCAN", "program": "our DFT code", "energy_above_hull_meV_per_atom": 0, "magnetic_order_without_4f_moments": "none"}, "notes_on_the_results": {"notes": ["The remaining notes are on the crystal's structure and ground state.", "At its size, the gap in r²SCAN is typically 20 to 40% too narrow, by our tests, and can be under half the real one."]}, "run_times": {"this_property": ["The learned potential PET-OMat, first guess at the structure, which DFT may not use (2 atoms): 10 s on 4 vCPUs (AMD EPYC).", "The learned potential PET-OMat, screening and relaxations of candidate slabs, 3 runs (at most 128 atoms): from 21 s (1 face) to 25 s (7 faces) on 16 vCPUs, summing to 70 s.", "Our DFT code, r²SCAN relaxation in a fixed cell (14 atoms, 49 k-points, cell with vacuum, 4 steps): 13 s on 4 vCPUs (AMD EPYC).", "Our DFT code, r²SCAN relaxation in a fixed cell, 7 runs (cell with vacuum): from 11 s (18 atoms, 35 k-points, 5 steps) to 25 s (48 atoms, 20 k-points, 4 steps) on 16 vCPUs (AMD EPYC), summing to 2.2 min.", "Our DFT code, r²SCAN single point, 12 runs: from 7 s (2 atoms, 1,215 k-points) to 34 s (36 atoms, 12 k-points, cell with vacuum) on 4 vCPUs (AMD EPYC), summing to 3.3 min.", "Our DFT code, r²SCAN single point, 4 runs (cell with vacuum): from 14 s (30 atoms, 36 k-points) to 24 s (48 atoms, 30 k-points) on 16 vCPUs (AMD EPYC), summing to 79 s.", "Our DFT code, r²SCAN single point with band energies, 4 runs (cell with vacuum): from 11 s (20 atoms, 81 k-points, bands at 28 k-points) to 45 s (48 atoms, 30 k-points, bands at 22 k-points) on 16 vCPUs (AMD EPYC), summing to 1.9 min.", "Our DFT code, r²SCAN single point with band energies, 2 runs (2 atoms, bands at 1 k-point): 4 s (9×9×9 k-mesh) and 5 s (8×8×8 k-mesh) on 4 vCPUs (AMD EPYC).", "Our DFT code, HSE06 single point, 5 runs: from 5 s (2 atoms, 8×8×8 k-mesh) to 15 min (36 atoms, 12 k-points, cell with vacuum) on 16 vCPUs, summing to 23 min.", "Together these used 8.2 vCPU-hours.", "These runs were for 4 cuts of its faces together."]}}